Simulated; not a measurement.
{"material": "V₃Si on O-terminated diamond(110)", "family": "contacts to diamond", "design": {"semiconductor": "diamond", "face": "(110)", "contact": "V3Si", "termination": "O"}, "name": "V₃Si on O-terminated diamond(110)", "semiconductor": "diamond", "semiconductor_face": "(110)", "contact": "V3Si", "contact_structure": "A15", "contact_space_group": "Pm-3n", "spin": "none, so any magnetic order is left out", "terminating_element": "O", "segregated_element": null, "method": "Periodic cells of alternating semiconductor and contact, each with two interfaces and its own orientation of the contact, which takes the strain. The learned potential PET-MAD chose each cell's endings and arrangement. Our DFT code then relaxed all but the semiconductor's middle in r²SCAN (PAW, 480 eV). A barrier joins r²SCAN's Fermi level to the bulk's HSE06 band edges through the electrostatic potential in that middle, with spin–orbit coupling in the valence edge. It and the interface energy are means of the cell's two interfaces. The interface energy is against the bulk semiconductor and the strained contact, whose strain energy is the learned potential's, at the chemical potentials given, which are in the middle of any range that is left free, and against the pure element for any added atoms. That with no reservoir has each cell at the potentials that favour it least, of those that the two crystals allow. A relaxation has settled once its forces are under 0.12 eV/Å and the next step promises under 0.03 eV, or once they are under 0.35 eV/Å and two steps have gained under 0.03 eV.", "check_against_measurements": {"summary": "This method failed its comparison with measurements on such contacts. Against published hole barriers of 38 contacts on bare or terminated diamond, it was 0.62 eV off (root mean square), and 0.31 eV too high on average. The difference between two contacts or terminations was 0.66 eV off, which ties with the 0.67 eV of predicting none. Compounds and interface energies are unchecked. That comparison came before terminated faces were made to keep their order, and a rerun of most of those cases was no better. The calculated gap is 5.30 eV, against a measured 5.47 (as quoted by Baumann and Nemanich, Journal of Applied Physics 83, 2072, 1998). So these values are this method's, and aren't known to be a real contact's.", "properties": {}}, "notes": ["with one cell, the barrier is that of the arrangement found, and another search could give a different one", "the interface energy includes the added atoms' binding, against their own gas or crystal, so it can be negative", "every interface is clean and at 0 K; the search lets the outer 3 to 4 Å of each crystal mix, which for a reactive metal can take up most or all of the contact, as that may be only 11 Å thick", "the search is short and can miss the lowest arrangement, and the barriers have no image lowering or band bending", "the k-mesh is shifted to leave out the zone's centre, so states at a band's very edge aren't sampled; a negative barrier means that the Fermi level lies in the band, and its size is rough", "VASP supplied the band edges' small steps from the k-mesh to the true extrema, and the spin–orbit shift", "each face has one terminating atom for each of its outer atoms, and the search favoured arrangements that keep that layer on it under the contact"], "electron_barrier_eV": 3.26, "hole_barrier_eV": 2.03, "hse06_band_gap_eV": 5.3, "interface_energy_J_per_m2": -3.2, "interface_energy_with_no_reservoir_J_per_m2": -3.2, "values_are": "means over the cells", "cells_without_a_result": 0, "barrier_standard_error_eV": 0.52, "barrier_standard_error_is": "from the 0.52 eV by which such a contact's cells usually scatter", "chemical_potentials_against_the_elements_eV": {"C": 0.0, "V": -0.34, "Si": -1.01}, "cells": [{"contact_face": "(110)", "contact_strains_percent": [-6.8, -6.8], "area_angstrom2": 26.9, "formula": "C96O12Si8V24", "electron_barrier_eV": 3.26, "hole_barrier_eV": 2.03, "interface_energy_J_per_m2": -3.2, "k_mesh": [6, 4, 1], "largest_force_eV_per_angstrom": 0.234, "relaxation_settled": true, "thickest_mixed_layer_angstrom": 0.0, "contact_atoms": 32, "contact_atoms_over_3.6_angstrom_from_the_semiconductors": 26, "structure_from_the_learned_potential": {"lattice_angstrom": [[2.518, 3.561, 0.0], [-5.035, 3.561, 0.0], [2.518, 0.01, 37.106]], "species": ["V", "V", "Si", "Si", "V", "V", "V", "O", "O", "O", "O", "O", "O", "C", "C", "C", "C", "C", "C", "C", "C", "C", "C", "C", "C", "C", "C", "C", "C", "C", "C", "C", "C", "C", "C", "C", "C", "C", "C", "C", "C", "C", "C", "C", "C", "C", "C", "C", "C", "C", "C", "C", "C", "C", "C", "C", "C", "C", "C", "C", "C", "C", "C", "C", "C", "C", "C", "C", "C", "C", "C", "C", "C", "C", "C", "C", "C", "C", "C", "C", "C", "C", "C", "C", "C", "C", "C", "C", "C", "C", "C", "C", "C", "C", "C", "C", "C", "C", "C", "C", "C", "C", "C", "C", "C", "C", "C", "C", "C", "O", "O", "O", "O", "O", "O", "V", "V", "V", "Si", "Si", "V", "V", "V", "V", "V", "V", "Si", "Si", "V", "V", "V", "V", "V", "V", "Si", "Si", "V", "V", "V", "V"], "cartesian_positions_angstrom": [[-3.813, 4.71, -14.191], [-1.266, 5.553, -14.179], [-1.919, 3.335, -13.422], [1.882, 3.367, -13.414], [-0.077, 2.121, -12.12], [0.027, 4.576, -12.094], [-3.758, 3.379, -11.617], [-3.763, 5.112, -10.935], [-1.248, 5.214, -10.884], [-1.269, 1.515, -10.806], [-0.053, 3.318, -10.634], [-2.557, 6.962, -10.43], [-2.461, 3.479, -10.384], [1.251, 1.823, -9.471], [-1.253, 1.838, -9.428], [-1.24, 5.4, -9.428], [0.003, 2.694, -9.412], [-2.52, 6.202, -9.337], [-2.503, 2.679, -9.313], [-3.78, 4.429, -8.211], [1.269, 4.437, -8.203], [-1.249, 4.436, -8.206], [0.008, 3.579, -8.185], [-5.034, 3.559, -8.145], [-2.51, 3.574, -8.129], [0.007, 2.673, -6.931], [1.26, 1.782, -6.935], [-1.255, 1.79, -6.932], [-1.253, 5.346, -6.93], [-2.514, 6.234, -6.906], [-2.516, 2.68, -6.901], [1.263, 4.455, -5.669], [0.005, 3.561, -5.669], [-3.772, 4.449, -5.667], [-1.256, 4.449, -5.674], [2.52, 3.558, -5.652], [-2.514, 3.556, -5.651], [-1.259, 1.783, -4.404], [-0.002, 2.671, -4.408], [1.255, 1.784, -4.408], [-2.516, 6.226, -4.399], [-1.256, 5.338, -4.409], [-2.518, 2.67, -4.399], [-2.518, 3.561, -3.147], [-1.259, 4.451, -3.147], [-2.518, 7.121, -3.147], [-3.777, 4.451, -3.147], [0.0, 3.561, -3.147], [-1.259, 0.89, -3.147], [-1.259, 5.341, -1.888], [-2.518, 2.67, -1.888], [-3.777, 5.341, -1.888], [-2.518, 6.231, -1.888], [-1.259, 1.78, -1.888], [0.0, 2.67, -1.888], [-2.518, 3.561, -0.629], [-1.259, 4.451, -0.629], [-2.518, 7.121, -0.629], [-3.777, 4.451, -0.629], [0.0, 3.561, -0.629], [1.259, 4.451, -0.629], [-1.259, 5.341, 0.629], [-2.518, 2.67, 0.629], [-3.777, 5.341, 0.629], [-2.518, 6.231, 0.629], [-1.259, 1.78, 0.629], [0.0, 2.67, 0.629], [-2.518, 3.561, 1.888], [-1.259, 4.451, 1.888], [-2.518, 7.121, 1.888], [-3.777, 4.451, 1.888], [0.0, 3.561, 1.888], [1.259, 4.451, 1.888], [-1.259, 5.341, 3.147], [-2.518, 2.67, 3.147], [-3.777, 5.341, 3.147], [-2.518, 6.231, 3.147], [-1.259, 1.78, 3.147], [0.0, 2.67, 3.147], [1.254, 4.447, 4.396], [-0.001, 0.002, 4.406], [-2.516, 3.559, 4.411], [-0.005, 3.56, 4.406], [-1.261, 4.451, 4.401], [-3.775, 4.447, 4.404], [-1.264, 1.771, 5.649], [-1.262, 5.327, 5.661], [-2.518, 6.224, 5.664], [-0.003, 2.663, 5.667], [-2.525, 2.663, 5.671], [-3.778, 5.333, 5.669], [-1.26, 0.898, 6.901], [-1.262, 4.448, 6.915], [-5.038, 3.561, 6.926], [0.002, 3.564, 6.923], [-3.782, 4.455, 6.939], [-2.526, 3.564, 6.935], [-1.262, 1.797, 8.128], [-1.272, 5.345, 8.144], [1.256, 1.805, 8.19], [-2.518, 6.224, 8.21], [-0.003, 2.665, 8.21], [-2.534, 2.652, 8.213], [-1.254, 0.904, 9.315], [-1.272, 4.436, 9.34], [-3.783, 4.48, 9.416], [-0.003, 0.067, 9.432], [0.005, 3.63, 9.433], [-2.534, 3.613, 9.471], [-1.206, 1.703, 10.388], [-1.301, 5.204, 10.43], [-3.831, 5.111, 10.633], [-2.534, 6.873, 10.814], [0.007, 3.445, 10.89], [-2.513, 3.346, 10.937], [0.014, 5.173, 11.62], [1.278, 2.807, 12.103], [-3.856, 3.92, 12.123], [-1.9, 5.159, 13.418], [-0.662, 1.568, 13.424], [-0.009, 3.787, 14.182], [-2.559, 2.939, 14.191], [-3.803, 5.146, 15.043], [-2.543, 6.923, 15.075], [-1.275, 4.698, 15.876], [-1.291, 2.027, 15.877], [-3.173, 3.368, 16.799], [0.605, 3.358, 16.798], [-2.528, 5.58, 17.721], [-0.038, 1.145, 17.724], [-1.285, 3.364, 18.553], [-0.024, 5.144, 18.555], [1.221, 2.925, 19.386], [-3.786, 3.798, 19.389], [-0.653, 1.576, 20.31], [-1.913, 5.148, 20.31], [-0.03, 3.806, 21.234], [-2.532, 2.916, 21.234], [-3.802, 5.14, 22.033], [-2.54, 6.923, 22.066]]}, "structure_relaxed_in_r2scan": {"lattice_angstrom": [[2.518, 3.561, 0.0], [-5.035, 3.561, 0.0], [2.508, 0.007, 37.108]], "species": ["V", "V", "Si", "Si", "V", "V", "V", "O", "O", "O", "O", "O", "O", "C", "C", "C", "C", "C", "C", "C", "C", "C", "C", "C", "C", "C", "C", "C", "C", "C", "C", "C", "C", "C", "C", "C", "C", "C", "C", "C", "C", "C", "C", "C", "C", "C", "C", "C", "C", "C", "C", "C", "C", "C", "C", "C", "C", "C", "C", "C", "C", "C", "C", "C", "C", "C", "C", "C", "C", "C", "C", "C", "C", "C", "C", "C", "C", "C", "C", "C", "C", "C", "C", "C", "C", "C", "C", "C", "C", "C", "C", "C", "C", "C", "C", "C", "C", "C", "C", "C", "C", "C", "C", "C", "C", "C", "C", "C", "C", "O", "O", "O", "O", "O", "O", "V", "V", "V", "Si", "Si", "V", "V", "V", "V", "V", "V", "Si", "Si", "V", "V", "V", "V", "V", "V", "Si", "Si", "V", "V", "V", "V"], "cartesian_positions_angstrom": [[-3.764, 4.714, -14.199], [-1.294, 5.542, -14.184], [-1.902, 3.294, -13.417], [1.88, 3.4, -13.4], [-0.081, 2.108, -12.134], [0.029, 4.575, -12.115], [-3.753, 3.39, -11.622], [-3.74, 5.125, -10.943], [-1.241, 5.233, -10.89], [-1.28, 1.537, -10.809], [-0.038, 3.321, -10.632], [-2.536, 6.997, -10.405], [-2.46, 3.495, -10.357], [1.263, 1.821, -9.471], [-1.254, 1.833, -9.434], [-1.244, 5.4, -9.427], [0.009, 2.692, -9.426], [-2.517, 6.212, -9.336], [-2.504, 2.678, -9.308], [-3.778, 4.429, -8.209], [1.27, 4.435, -8.204], [-1.25, 4.432, -8.207], [0.01, 3.574, -8.189], [-5.033, 3.555, -8.138], [-2.511, 3.566, -8.119], [0.006, 2.67, -6.932], [1.262, 1.785, -6.936], [-1.253, 1.785, -6.932], [-1.25, 5.347, -6.929], [-2.513, 6.232, -6.903], [-2.511, 2.676, -6.891], [1.263, 4.453, -5.668], [0.004, 3.563, -5.67], [-3.775, 4.448, -5.667], [-1.255, 4.451, -5.668], [2.519, 3.561, -5.654], [-2.513, 3.562, -5.648], [-1.257, 1.782, -4.406], [0.004, 2.669, -4.409], [1.263, 1.781, -4.408], [-2.516, 6.232, -4.402], [-1.258, 5.341, -4.406], [-2.517, 2.67, -4.399], [-2.518, 3.561, -3.147], [-1.259, 4.451, -3.147], [-2.518, 7.121, -3.147], [-3.777, 4.451, -3.147], [0.0, 3.561, -3.147], [-1.259, 0.89, -3.147], [-1.259, 5.341, -1.888], [-2.518, 2.67, -1.888], [-3.777, 5.341, -1.888], [-2.518, 6.231, -1.888], [-1.259, 1.78, -1.888], [0.0, 2.67, -1.888], [-2.518, 3.561, -0.629], [-1.259, 4.451, -0.629], [-2.518, 7.121, -0.629], [-3.777, 4.451, -0.629], [0.0, 3.561, -0.629], [1.259, 4.451, -0.629], [-1.259, 5.341, 0.629], [-2.518, 2.67, 0.629], [-3.777, 5.341, 0.629], [-2.518, 6.231, 0.629], [-1.259, 1.78, 0.629], [0.0, 2.67, 0.629], [-2.518, 3.561, 1.888], [-1.259, 4.451, 1.888], [-2.518, 7.121, 1.888], [-3.777, 4.451, 1.888], [0.0, 3.561, 1.888], [1.259, 4.451, 1.888], [-1.259, 5.341, 3.147], [-2.518, 2.67, 3.147], [-3.777, 5.341, 3.147], [-2.518, 6.231, 3.147], [-1.259, 1.78, 3.147], [0.0, 2.67, 3.147], [1.258, 4.453, 4.401], [-0.0, 0.003, 4.406], [-2.52, 3.559, 4.41], [0.001, 3.561, 4.406], [-1.261, 4.45, 4.402], [-3.776, 4.452, 4.409], [-1.26, 1.78, 5.653], [-1.261, 5.338, 5.656], [-2.515, 6.234, 5.669], [0.001, 2.668, 5.668], [-2.521, 2.668, 5.671], [-3.773, 5.342, 5.672], [-1.26, 0.897, 6.898], [-1.259, 4.45, 6.908], [-5.037, 3.565, 6.936], [0.004, 3.562, 6.93], [-3.778, 4.452, 6.936], [-2.521, 3.564, 6.942], [-1.257, 1.787, 8.126], [-1.266, 5.334, 8.144], [1.263, 1.794, 8.193], [-2.513, 6.217, 8.211], [0.003, 2.655, 8.213], [-2.528, 2.646, 8.216], [-1.255, 0.902, 9.319], [-1.269, 4.43, 9.342], [-3.776, 4.477, 9.431], [-0.003, 0.057, 9.439], [0.007, 3.619, 9.435], [-2.526, 3.601, 9.476], [-1.207, 1.72, 10.367], [-1.288, 5.222, 10.409], [-3.82, 5.102, 10.639], [-2.549, 6.879, 10.814], [0.007, 3.455, 10.896], [-2.496, 3.349, 10.948], [0.013, 5.174, 11.628], [1.278, 2.798, 12.121], [-3.869, 3.892, 12.141], [-1.907, 5.185, 13.406], [-0.653, 1.52, 13.423], [-0.044, 3.767, 14.191], [-2.515, 2.94, 14.205], [-3.795, 5.132, 15.051], [-2.539, 6.912, 15.083], [-1.274, 4.708, 15.867], [-1.289, 2.002, 15.867], [-3.164, 3.361, 16.809], [0.602, 3.348, 16.805], [-2.53, 5.573, 17.735], [-0.034, 1.136, 17.737], [-1.28, 3.354, 18.538], [-0.022, 5.135, 18.576], [1.225, 2.916, 19.377], [-3.789, 3.793, 19.379], [-0.657, 1.568, 20.309], [-1.905, 5.142, 20.305], [-0.03, 3.783, 21.247], [-2.533, 2.929, 21.247], [-3.798, 5.133, 22.032], [-2.536, 6.913, 22.064]]}}], "run_times": ["structure search with the learned potential PET-MAD (140 atoms): 628 s on 16 vCPUs (Intel Xeon).", "r²SCAN relaxation in our DFT code (140 atoms): 187 s on 16 vCPUs (Intel Xeon).", "r²SCAN single point in our DFT code (140 atoms): 630 s on 16 vCPUs (Intel Xeon)."]}